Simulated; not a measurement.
{"formula": "Co", "space_group": "P4_132", "property": "vacancy", "of": {"defect": "Co vacancy", "site": ["Co", "8c", 0.0558, 0.0558, 0.0558], "charge": 0}, "method": {"name": "r²SCAN supercell, relaxed in a fixed cell", "program": "dft", "known_error": "In 25 pure metals the vacancy's energy was 0.3 eV from the measured one on average and up to 1.1 eV off; no alloy or metallic compound was checked, and of magnetic compounds only two oxides, whose O vacancies were 0.3 and 0.9 eV too high."}, "notes": ["It is in a ferromagnetic supercell of 80 atoms that repeats every 10.4 Å.", "An element's sites are numbered in the order in which the structure lists them.", "The remaining notes are on the crystal's structure and ground state.", "r²SCAN can give a metal moments that are too large, or that the real one lacks, and can choose the wrong order."], "caution": "The crystal's structure or ground state is in some doubt; see the notes after the results.", "structure": {"cell": {"a": 6.02}, "sites": [["Co", "8c", 0.0558, 0.0558, 0.0558], ["Co", "12d", 0.125, 0.1991, 0.4491]], "relaxed_in": "r²SCAN", "starting_structure": "a calculated one from the Materials Cloud three-dimensional crystals database, as copied in the data set Massive Atomic Diversity"}, "values": {"formation_energy_with_its_atom_put_in_its_element_eV": 1.24, "the_same_with_no_atom_moved_eV": 1.75, "formation_energy_with_its_atom_put_in_this_form_of_it_eV": 1.29, "element_as": "ferromagnetic fcc Co (space group Fm-3m, lower in r²SCAN than its usual form)", "change_of_net_moment_muB": -0.9}, "measured": ["Measured on Co (P63/mmc): vacancy formation energy 1.34 eV (positron angular correlation)."], "ground_state": {"method": "r²SCAN", "program": "dft", "energy_above_hull_meV_per_atom": 60, "magnetic_order": "ferromagnetic"}, "notes_on_the_results": {"notes": ["Of the sites that DFT relaxed, the cheapest is Co1.", "Relaxing moves the nearest atoms: 12 Co by between 0.31 Å inwards and 0.08 Å outwards. The distances that shorten by 0.4 Å or more, to under 3.6 Å, are 3 Co–Co from 3.87 to 3.35 Å.", "A learned potential (PET-OMat) gave DFT its first guesses, and found no other low minimum by pushing the atoms around this vacancy. From the undistorted crystal, DFT reached the same energy. Also relaxed: Co2, 0.45 eV higher (its largest move is Co's 0.13 Å). That comparison is only on the relaxation's coarser k-points.", "The remaining notes are on the crystal's structure and ground state.", "The crystal lies 60 meV per atom above another structure of this formula, one from the Materials Project in space group Im-3m.", "Another structure of this formula, a measured one (COD 9010968) in space group Fm-3m, lies 54 meV per atom below the crystal."]}, "run_times": {"this_property": ["The learned potential PET-OMat, relaxations of a supercell with a vacancy (79 atoms, 2 defect positions): 30 s on 16 vCPUs (Intel Xeon).", "r²SCAN relaxation in a fixed cell, 4 runs (3×3×3 k-mesh, spin-polarised): from 2.1 min (80 atoms, 4 steps) to 7.6 min (79 atoms, 6 steps) on 16 vCPUs, summing to 20 min.", "r²SCAN single point, 2 runs (20 atoms, spin-polarised): 48 s (108 k-points) and 3.0 min (864 k-points) on 4 vCPUs (Intel Xeon).", "r²SCAN single point, 3 runs (79 atoms, spin-polarised): from 2.3 min (3×3×3 k-mesh) to 6.7 min (6×6×6 k-mesh) on 16 vCPUs, summing to 16 min.", "Together these used 9.9 vCPU-hours.", "Its runs, timed or not, include those on the perfect crystal, but not any shared ones behind its element's energy."]}}